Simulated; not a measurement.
{"formula": "CrTiAsO6", "space_group": "P-31c", "property": "effective masses", "method": {"name": "r²SCAN+U without spin–orbit coupling or phonons, as the bare bands' conductivity masses, averaged over each edge's carriers at 300 K", "program": "The DFT code and BoltzTraP2 26.3.1"}, "notes": ["A carrier's mass is the harmonic mean over directions.", "The distance to the next band is the least at one k-point, among the states within 0.1 eV of the edge.", "The masses are averaged over magnetic domains.", "The moments are held in their order, which a real crystal may have lost at 300 K. Another order, even of nearly the same energy, can halve or double a heavy mass.", "These masses can depend strongly on the U, and with the same U two codes differed by a quarter in one of our tests. Real carriers in such a crystal may hop as small polarons, which are left out.", "The remaining notes are on the crystal's structure and ground state.", "In our tests on oxides, the gap in r²SCAN with a U missed measured ones by 0.5 eV on average, and was about as often too wide as too narrow.", "r²SCAN+U can choose the wrong magnetic order, or give one to a crystal that really has none."], "caution": "Some of these results are doubtful; see the notes after them.", "values": {"electron_mass_mₑ": 3.4, "electron_masses_by_direction_mₑ": {"in the ab plane": 3.7, "along c": 2.9}, "electron_density_of_states_mass_mₑ": 9.6, "effective_density_of_conduction_states_at_300_K_per_cm3": 7.4e+20, "distance_to_the_next_conduction_band_of_its_spin_eV": 0.0, "hole_mass_mₑ": 5.7, "hole_masses_by_direction_mₑ": {"in the ab plane": 9.6, "along c": 3.1}, "hole_density_of_states_mass_mₑ": 9.4, "effective_density_of_valence_states_at_300_K_per_cm3": 7.2e+20, "distance_to_the_next_valence_band_of_its_spin_eV": 0.0}, "structure": {"cell": {"a": 4.88, "c": 8.569}, "sites": [["Cr", "2b", 0, 0, 0], ["Ti", "2c", "1/3", "2/3", 0.25], ["As", "2d", "2/3", "1/3", 0.25], ["O", "12i", 0.0183, 0.3558, 0.6316]], "relaxed_in": "r²SCAN+U (U = 1 eV on Cr and 1.4 eV on Ti)", "starting_structure": "a calculated one from the Alexandria database"}, "ground_state": {"method": "r²SCAN+U", "program": "dft", "energy_above_hull_meV_per_atom": 84, "magnetic_order": "antiferromagnetic"}, "notes_on_the_results": {"notes": ["HSE06 puts a band edge in another valley, so the masses may differ from these.", "The magnetic cell is twice as large as the crystal's primitive cell. That folds the bands, so the next band can be the same one, brought from another wavevector."], "on_the_method": {"known_error": "We have no test on magnets or on bands as narrow as its electrons' and holes', whose masses depend strongly on the functional and the U, and whose real carriers often hop as small polarons."}}, "run_times": {"this_property": ["r²SCAN+U single point with band energies, 7 runs (36 atoms, 160 k-points, spin-polarised): from 41 s (bands at 2 k-points) to 3.2 min (bands at 320 k-points) on 16 vCPUs (AMD EPYC), summing to 13 min.", "BoltzTraP2, band interpolation and Boltzmann transport (36 atoms, 26 bands, 691 irreducible k-points): 37 s on 4 vCPUs (AMD EPYC).", "Together these used 3.6 vCPU-hours."]}}